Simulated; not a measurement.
{"formula": "Fe2OF3", "space_group": "Imma", "property": "relaxed structure and formation energy", "method": {"name": "r²SCAN+U (U = 2.5 eV on Fe)", "program": "dft", "known_error": "On oxides and halides with a U in our tests, it missed measured formation enthalpies by 0.03 eV per atom and volumes by 1% on average. Its competing phases and elements may have used any of our builds. Put on one zero, their energies agreed within 0.13 meV per atom in nine of ten, but about one magnetic run in fifty ended in another state."}, "notes": ["A learned potential took the relaxation's first steps, and DFT finished it. No distortion of lower symmetry was looked for, except any that an order of spins or orbitals brings, so the crystal may be unstable against one.", "The hull is built from a list of measured and predicted phases of these elements, in the same method. Most of those were relaxed by a learned potential and then loosely by DFT, which in a few left the potential's cell as it was.", "The energies of the metals with a U, and of O₂, F₂ and Cl₂, each have a shift that is fitted to measured formation enthalpies.", "In our tests on fluorides of Cr and Co, the method favoured the metal's higher valence by about 0.2 eV per metal atom, which bears on the energy above the hull.", "A label such as Fe1 counts that element's sites, in the structure's order.", "The formation energy is relative to Fe's fitted energy, O₂'s fitted energy and F₂'s fitted energy.", "In our tests on five chlorides and bromides, the gap in r²SCAN with a U was up to 1.5 eV too narrow. We have tested no fluoride, whose gap may be several eV too narrow.", "r²SCAN+U can choose the wrong magnetic order, or give one to a crystal that really has none."], "caution": "Some of these results are doubtful; see the notes after them.", "values": {"formation_energy_eV_per_atom": -2.285, "energy_above_hull_meV_per_atom": 43, "band_gap_eV": 0.66, "gap_is_direct": false, "least_direct_gap_eV": 1.93, "density_g_per_cm3": 4.41, "volume_Å3_per_atom": 11.58, "magnetic_order": "ferrimagnetic", "kind_of_order_is_decided_in_this_method": true, "net_moment_μB_per_formula_unit": 1.0, "dimensions_of_bonding": 3, "is_polar": false, "nearest_neighbours_Å": {"Fe–O": 1.91, "Fe–F": 2.0}, "neighbours": {"Fe1": "2 O at 1.91 Å and 4 F (2 at 2.00 and 2 at 2.10 Å) [FeO₂F₄ octahedron, angles 79 to 101°]", "Fe2": "1 O at 1.91 Å and 5 F (4 at 2.11 and 1 at 2.12 Å) [FeOF₅ octahedron, angles 83 to 97°]", "O": "3 Fe at 1.91 Å", "F1": "3 Fe (2 at 2.10 and 1 at 2.12 Å)", "F2": "3 Fe (1 at 2.00 and 2 at 2.11 Å)"}, "shortest_distances_of_other_pairs_Å": {"Fe–Fe": 3.07}, "lowest_mixture_of_other_formulas": [{"formula": "FeF2", "space_group": "P4_2/mnm", "share_of_atoms": 0.5, "formation_energy_eV_per_atom": -2.537, "structure_is_from": "the Materials Project"}, {"formula": "Fe2O3", "space_group": "R-3c", "share_of_atoms": 0.278, "formation_energy_eV_per_atom": -1.703, "structure_is_from": "the Materials Project"}, {"formula": "FeF3", "space_group": "R-3c", "share_of_atoms": 0.222, "formation_energy_eV_per_atom": -2.638, "structure_is_from": "the Materials Project"}], "energy_above_that_mixture_meV_per_atom": 43}, "structure": {"cell": {"a": 6.149, "b": 6.856, "c": 6.594}, "sites": [["Fe", "4c", 0.25, 0.25, 0.25], ["Fe", "4e", 0, 0.25, 0.7117], ["O", "4e", 0, 0.25, 0.4226], ["F", "4e", 0, 0.25, 0.0336], ["F", "8g", 0.25, 0.5416, 0.25]], "relaxed_in": "r²SCAN+U (U = 2.5 eV on Fe)", "before_relaxation": {"source": "a calculated one from the Materials Project", "space_group": "Imma", "cell": {"a": 6.236, "b": 6.926, "c": 6.715}, "sites": [["Fe", "4c", 0.25, 0.25, 0.25], ["Fe", "4e", 0, 0.25, 0.7125], ["O", "4e", 0, 0.25, 0.4174], ["F", "4e", 0, 0.25, 0.0353], ["F", "8g", 0.25, 0.5435, 0.25]]}}, "notes_on_the_results": {"notes": ["Through its 2 O and 4 F, Fe1 shares edges with 2 Fe, and corners with 8 Fe (Fe–O/F–Fe 127 to 133°). Through its 1 O and 5 F, Fe2 shares edges with 2 Fe, and corners with 8 Fe (Fe–O/F–Fe 127 to 133°).", "Another structure of this formula, one from the Materials Project in space group Amm2, lies 14 meV per atom below the crystal. That structure has a formation energy of −2.299 eV per atom and 11.6 Å³ per atom, and is listed with 6 atoms in its primitive cell. On its own mesh of k-points, that structure's gap is 0.8 eV in r²SCAN+U (a full calculation may find another magnetic order, and a gap that differs by about 1 eV).", "Occupations of the d shells' natural orbitals, out of 1 for each spin, with U = 2.5 eV on Fe: Fe1, majority 1.00 × 2, 0.99 × 3 and minority 0.27, 0.16, 0.15, 0.10, 0.05; Fe2, majority 1.00 × 2, 0.99 × 2, 0.98 and minority 1.00, 0.12, 0.06, 0.04 × 2.", "The electrons with a U may settle in several states, and this is the lowest that a search found in this cell.", "The band gap runs from the top of the valence bands at the zone-boundary point k = (0, 0.5, 0.5) in the majority spin to the bottom of the conduction bands at the zone-boundary point k = (0, 0.5, 0.5) in the other. The least direct gap within one spin lies at the zone-boundary point k = (0, 0.5, 0.5). Here k is in the reciprocal axes of the conventional cell."]}, "run_times": {"relaxation_and_ground_state": ["The learned potential PET-OMat, first guess at the structure, which DFT may not use (12 atoms): 10 s on 4 vCPUs (Intel Xeon).", "r²SCAN+U single point, 18 runs: from 8 s (12 atoms, 96 k-points, light settings) to 28 s (24 atoms, 48 k-points, spin-polarised, light settings) on 4 vCPUs (AMD EPYC), summing to 4.8 min.", "r²SCAN+U single point, 6 runs (24 atoms, 48 k-points, spin-polarised, light settings): 10 to 14 s each on 16 vCPUs (AMD EPYC), summing to 73 s.", "r²SCAN+U search for the lowest filling of the orbitals, 2 runs (12 atoms, 3×3×3 k-mesh, spin-polarised, light settings): 9 to 36 s each on 4 vCPUs (AMD EPYC).", "r²SCAN+U relaxation, 3 runs (spin-polarised, 6 steps): from 12 s (12 atoms, 5×5×5 k-mesh) to 20 s (24 atoms, 60 k-points) on 16 vCPUs (AMD EPYC), summing to 45 s.", "r²SCAN+U single point with band energies, 2 runs (12 atoms, 256 k-points, spin-polarised): 10 s (bands at 21 k-points) and 21 s (bands at 136 k-points) on 16 vCPUs (AMD EPYC).", "Together these used 63 vCPU-minutes."]}}